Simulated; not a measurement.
{"formula": "C10H16Cl4N6Pd", "space_group": "P-1", "property": "electric field gradients and quadrupole couplings", "method": {"name": "r²SCAN+rVV10", "program": "dft", "known_error": "In our tests on 74 crystals, 83 quadrupole couplings of various elements lay typically 10% from the measured ones, and within 25% four times in five, though small ones can be far off."}, "notes": ["The gradients are for atoms at rest. Vzz is the tensor's principal value of largest size. A coupling is the size of eQVzz/h, for the isotope's tabulated quadrupole moment Q (Stone, IAEA, INDC(NDS)-0833, 2021). A site's number counts its element's sites in the structure's order.", "Our tests had no ²H, and no ¹⁴N in a molecule. Where water or a CH₃, NH₃ or NH₄ group turns, a measured coupling is an average, and can be far smaller."], "caution": "The crystal's structure or ground state is in some doubt; see the notes after the results.", "values": {"sites": {"Pd": {"Vzz_1e21_V_per_m2": null}, "C1": {"Vzz_1e21_V_per_m2": 4.21, "asymmetry": 0.05}, "C2": {"Vzz_1e21_V_per_m2": -0.9, "asymmetry": 0.65}, "C3": {"Vzz_1e21_V_per_m2": -2.87, "asymmetry": 0.53}, "C4": {"Vzz_1e21_V_per_m2": -0.81, "asymmetry": 0.62}, "C5": {"Vzz_1e21_V_per_m2": -2.93, "asymmetry": 0.57}, "N1": {"Vzz_1e21_V_per_m2": -8.45, "asymmetry": 0.29, "isotope": "14N", "quadrupole_coupling_size_MHz": 4.18, "highest_NQR_line_MHz": 3.44}, "N2": {"Vzz_1e21_V_per_m2": -6.41, "asymmetry": 0.33, "isotope": "14N", "quadrupole_coupling_size_MHz": 3.17, "highest_NQR_line_MHz": 2.64}, "N3": {"Vzz_1e21_V_per_m2": -8.13, "asymmetry": 0.32, "isotope": "14N", "quadrupole_coupling_size_MHz": 4.02, "highest_NQR_line_MHz": 3.33}, "H1": {"Vzz_1e21_V_per_m2": 3.48, "asymmetry": 0.18, "isotope": "2H", "quadrupole_coupling_size_MHz": 0.241, "highest_NQR_line_MHz": 0.192}, "H2": {"Vzz_1e21_V_per_m2": 2.76, "asymmetry": 0.04, "isotope": "2H", "quadrupole_coupling_size_MHz": 0.191, "highest_NQR_line_MHz": 0.145}, "H3": {"Vzz_1e21_V_per_m2": 2.92, "asymmetry": 0.1, "isotope": "2H", "quadrupole_coupling_size_MHz": 0.202, "highest_NQR_line_MHz": 0.156}, "H4": {"Vzz_1e21_V_per_m2": 3.56, "asymmetry": 0.18, "isotope": "2H", "quadrupole_coupling_size_MHz": 0.246, "highest_NQR_line_MHz": 0.196}, "H5": {"Vzz_1e21_V_per_m2": 3.15, "asymmetry": 0.21, "isotope": "2H", "quadrupole_coupling_size_MHz": 0.218, "highest_NQR_line_MHz": 0.175}, "H6": {"Vzz_1e21_V_per_m2": 3.51, "asymmetry": 0.19, "isotope": "2H", "quadrupole_coupling_size_MHz": 0.243, "highest_NQR_line_MHz": 0.193}, "H7": {"Vzz_1e21_V_per_m2": 3.49, "asymmetry": 0.18, "isotope": "2H", "quadrupole_coupling_size_MHz": 0.241, "highest_NQR_line_MHz": 0.192}, "H8": {"Vzz_1e21_V_per_m2": 2.9, "asymmetry": 0.1, "isotope": "2H", "quadrupole_coupling_size_MHz": 0.201, "highest_NQR_line_MHz": 0.156}, "Cl1": {"Vzz_1e21_V_per_m2": 17.1, "asymmetry": 0.16, "Vzz_axis": "towards a neighbouring Pd", "isotope": "35Cl", "quadrupole_coupling_size_MHz": 33.8, "highest_NQR_line_MHz": 17.0}, "Cl2": {"Vzz_1e21_V_per_m2": 18.5, "asymmetry": 0.15, "Vzz_axis": "towards a neighbouring Pd", "isotope": "35Cl", "quadrupole_coupling_size_MHz": 36.5, "highest_NQR_line_MHz": 18.3}}}, "structure": {"cell": {"a": 6.794, "b": 7.839, "c": 7.812, "alpha": 101.6, "beta": 104.5, "gamma": 92.65}, "sites": [["Pd", "1a", 0, 0, 0], ["C", "2i", 0.2472, 0.2912, 0.4994], ["C", "2i", 0.2551, 0.4384, 0.6338], ["C", "2i", 0.3923, 0.7197, 0.3986], ["C", "2i", 0.4208, 0.2113, 0.4791], ["C", "2i", 0.4447, 0.5088, 0.7521], ["N", "2i", 0.2123, 0.7811, 0.4042], ["N", "2i", 0.3885, 0.5756, 0.2664], ["N", "2i", 0.474, 0.6531, 0.8835], ["H", "2i", 0.0937, 0.7565, 0.2912], ["H", "2i", 0.101, 0.2363, 0.4058], ["H", "2i", 0.1209, 0.5023, 0.6489], ["H", "2i", 0.2114, 0.8872, 0.5018], ["H", "2i", 0.2503, 0.5202, 0.1821], ["H", "2i", 0.3569, 0.7273, 0.8882], ["H", "2i", 0.3842, 0.2895, 0.0468], ["H", "2i", 0.4149, 0.0988, 0.3713], ["Cl", "2i", 0.0093, 0.7006, 0.9582], ["Cl", "2i", 0.2153, 0.0157, 0.8149]], "relaxed_in": "r²SCAN+rVV10", "starting_structure": "a measured one from the Crystallography Open Database"}, "ground_state": {"method": "r²SCAN+rVV10", "program": "dft", "energy_above_hull_meV_per_atom": 160, "magnetic_order": "none"}, "notes_on_the_results": {"notes": ["In 10²¹ V/m², Vzz comes out as −18.0 (asymmetry 0.03) at Pd. That isn't given as a value, since it's what is left of large parts that cancel, on which our codes have disagreed.", "By Löwdin's projections, Cl1's p orbital along the axis of Vzz holds 1.65 electrons, and the two across it 1.94 each on average; Cl2's p orbital along the axis of Vzz holds 1.64 electrons, and the two across it 1.95 each on average. These counts move charge from anions to cations, so they compare only between sites with like neighbours, and to about 0.03 electron. In our tests such counts followed large changes of a gradient, but not always those of about 10%.", "The remaining notes are on the crystal's structure and ground state.", "In our tests on crystals of molecules, so narrow a gap in r²SCAN+rVV10 was typically 25 to 40% narrower than HSE06's."]}, "run_times": {"this_property": ["r²SCAN+rVV10 single point with electric field gradients (37 atoms, 112 k-points): 17 s on 16 vCPUs (AMD EPYC).", "r²SCAN+rVV10 single point (37 atoms, 112 k-points): 26 s on 16 vCPUs (AMD EPYC).", "Together these used 11 vCPU-minutes."]}}